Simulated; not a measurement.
{"formula": "YZrF7", "space_group": "P2_1", "property": "spin–orbit splittings at the band edges", "method": {"name": "r²SCAN with spin–orbit coupling", "program": "dft", "known_error": "In our tests on 11 semiconductors with no atom heavier than tellurium, r²SCAN's split-off energies were typically 5% under the measured ones (in Carrier and Wei, arXiv:cond-mat/0403409), while its gaps are usually too narrow, and its spin splittings have had only one test against measurement (Sakano et al., arXiv:1205.3005)."}, "notes": ["The bands, and so the gap, were made self-consistent with spin–orbit coupling, with no atom moved.", "Coordinates of k are in the reciprocal axes of the conventional cell.", "The remaining notes are on the crystal's structure and ground state.", "The gap of a halide in r²SCAN is typically 25 to 35% too narrow, by our tests."], "structure": {"cell": {"a": 6.038, "b": 5.767, "c": 8.218, "beta": 103.09}, "sites": [["Y", "2a", 0.1521, 0, 0.1869], ["Zr", "2a", 0.316, 0.9925, 0.7258], ["F", "2a", 0.0378, 0.2933, 0.0179], ["F", "2a", 0.0686, 0.2314, 0.7087], ["F", "2a", 0.1004, 0.721, 0.7095], ["F", "2a", 0.2657, -0.0017, 0.4759], ["F", "2a", 0.3626, 0.9909, 0.9755], ["F", "2a", 0.4375, 0.2535, 0.265], ["F", "2a", 0.4311, 0.7294, 0.2541]], "relaxed_in": "r²SCAN", "starting_structure": "a calculated one from the Materials Project"}, "values": {"r²SCAN_gap_without_the_coupling_eV": 6.87, "r²SCAN_gap_with_the_coupling_eV": 6.87, "valence_top_at": "near k = (0.42, 0, 0.33)", "conduction_bottom_at": "near k = (0, 0, 0.08)", "valence_spin_splitting_meV": 1, "valence_spin_splitting_coefficient_α_eV_Å": "under 0.05", "conduction_spin_splitting_meV": 4, "conduction_spin_splitting_coefficient_α_eV_Å": "under 0.05"}, "ground_state": {"method": "r²SCAN", "program": "dft", "energy_above_hull_meV_per_atom": 19, "magnetic_order": "none"}, "notes_on_the_results": {"notes": ["Without the coupling, the valence edge at the zone-boundary point k = (0.5, 0, −0.5) has three levels within 251 meV. With it, the second pair of levels there lies 153 meV lower than the first, and the third 253 meV lower. The closest fit to one threefold level has a split-off energy of 24 meV. That doesn't count as a value, since unrelated levels can fit so small an energy by chance.", "Without the coupling, the conduction edge isn't a threefold level that lies clear of the other bands, so it gets no split-off energy.", "Spins at the valence edge: the band's two branches lie within 1 meV of each other. Near the zone-boundary point k = (0.5, 0, −0.5) they have no splitting that is linear in k, or one with a coefficient under 0.05 eV Å. The fit gives about 0.011, which is too small to be resolved here.", "Spins at the conduction edge: the band's two branches lie 3.5 meV apart. The edge lies 0.065 Å⁻¹ from Γ, where time reversal makes them meet, and under 1 meV lower than the band there. Near Γ they have no splitting that is linear in k, or one with a coefficient under 0.05 eV Å. The fit gives about 0.031, which is too small to be resolved here.", "The remaining notes are on the crystal's structure and ground state.", "Another structure of this formula, one built by analogy in space group P2_1/c, lies 5 meV per atom below the crystal."]}, "run_times": {"this_property": ["r²SCAN+SOC single point with band energies (18 atoms, 36 k-points, with a search for the band edges over many further k-points): 59 s on 16 vCPUs (AMD EPYC)."]}}